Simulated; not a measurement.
{"formula": "C10H8N2O4Zn", "space_group": "P-1", "property": "refractive index and optical absorption", "method": {"name": "r²SCAN+rVV10 by independent particles, moved to HSE06's gap, without excitons, local fields, phonons or spin–orbit coupling", "program": "dft", "known_error": "In our tests on 54 crystals with direct gaps over 1.2 eV, it missed the refractive index measured below the gap by 3% on average, while Abbe numbers were about a quarter too high, and absorption near the edge was often only half the measured."}, "notes": ["Local fields would lower the index and the absorption most for light polarised perpendicular to its chains.", "The onsets share the error of HSE06's gap. In our tests on 150 semiconductors to which it gave 1 to 4 eV, HSE06 missed the measured gap by 0.3 eV on average, and was up to about 1 eV too narrow in ionic ones.", "The remaining notes are on the crystal's structure and ground state.", "The gap in r²SCAN+rVV10 is typically 20 to 30% too narrow, by our tests."], "structure": {"cell": {"a": 6.223, "b": 8.763, "c": 9.093, "alpha": 84.22, "beta": 78.48, "gamma": 82.01}, "sites": [["N", "2i", 0.0161, 0.4024, 0.269], ["N", "2i", 0.4757, 0.7549, 0.1152], ["H", "2i", 0.0217, 0.1881, 0.6536], ["H", "2i", 0.1012, 0.0688, 0.1347], ["H", "2i", 0.2178, 0.2799, 0.8262], ["H", "2i", 0.2884, 0.8232, 0.4765], ["H", "2i", 0.2658, 0.0139, 0.7284], ["H", "2i", 0.3333, 0.3398, 0.5286], ["H", "2i", 0.3136, 0.476, 0.2744], ["H", "2i", 0.3913, 0.16, 0.2502], ["Zn", "2i", 0.2459, 0.5782, 0.9602], ["C", "2i", 0.0206, 0.2492, 0.5442], ["C", "2i", 0.1635, 0.6773, 0.6684], ["C", "2i", 0.1537, 0.7572, 0.5268], ["C", "2i", 0.1931, 0.334, 0.4766], ["C", "2i", 0.1863, 0.4102, 0.3378], ["C", "2i", 0.2503, 0.9948, 0.1521], ["C", "2i", 0.2781, 0.8457, 0.1001], ["C", "2i", 0.3657, 0.1982, 0.8244], ["C", "2i", 0.3951, 0.0534, 0.773], ["C", "2i", 0.4107, 0.0442, 0.2139], ["O", "2i", 0.0098, 0.4771, 0.1336], ["O", "2i", 0.1403, 0.7897, 0.0422], ["O", "2i", 0.3172, 0.6721, 0.7419], ["O", "2i", 0.4934, 0.3849, 0.9394]], "relaxed_in": "r²SCAN+rVV10", "starting_structure": "a measured one from the Crystallography Open Database"}, "values": {"refractive_index_at_long_wavelengths": 1.83, "electronic_permittivity": 3.34, "refractive_index_at_589_nm": 1.89, "refractive_index_at_589_nm_by_polarisation": {"at 45° from c": 1.74, "at 22° from b": 1.86, "at 31° from a": 2.06}, "birefringence_at_long_wavelengths": 0.294, "birefringence_at_589_nm": 0.322, "abbe_number": 17, "onset_of_direct_absorption_at_1_per_μm_eV": 3.87, "onset_above_band_gap_eV": 0.0, "onset_of_direct_absorption_at_10_per_μm_eV": 4.05, "direct_absorption_at_589_nm_per_μm": 0, "efficiency_of_an_ideal_solar_cell_0.5_μm_thick_by_direct_absorption_percent": 0.1}, "ground_state": {"method": "r²SCAN+rVV10", "program": "dft", "energy_above_hull_meV_per_atom": 327, "magnetic_order": "none"}, "notes_on_the_results": {"notes": ["Every transition is moved up by 0.82 eV, which makes the least direct gap 3.87 eV, as in HSE06. That is also its band gap.", "The transition across r²SCAN+rVV10's least direct gap, at Γ, is weak: its Kane energy 2|p|²/m is 0.33 eV, as a mean over polarisations. The first transition at that point whose mean Kane energy is 1 eV or more lies 1.21 eV higher.", "Some polarisation reaches 1 per μm at 3.87 eV, and at 4.05 eV all of them do, a spread of 0.18 eV. The first polarisation lies at 44° from a and the last at 35° from a, 79° apart.", "Up to 11 eV, the mean ε₂, smoothed, has 5 peaks, of which the lowest in energy and the most prominent are 2.7 at 4.5 eV, 7.8 at 5.5 eV, 2.9 at 6.4 eV and 1.4 at 9.2 eV.", "The remaining notes are on the crystal's structure and ground state.", "Its volume ends 8% smaller than in the measured structure from which it began. The calculation leaves out thermal and zero-point expansion."]}, "run_times": {"this_property": ["HSE06 single point with band energies (50 atoms, 12 k-points, bands at 6 k-points): 32 s on 16 vCPUs (AMD EPYC).", "r²SCAN+rVV10 single point with independent-particle optics, 2 runs (50 atoms, 40 k-points): 38 s (1 k-point for the optics, 70 empty bands) and 6.8 min (118 empty bands) on 16 vCPUs (AMD EPYC).", "Together these used 2.1 vCPU-hours."]}}